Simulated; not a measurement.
{"formula": "Rb4NaNi3F12", "space_group": "Im-3m", "property": "electric field gradients and quadrupole couplings", "method": {"name": "r²SCAN+U (U = 2.4 eV on Ni)", "program": "our DFT code", "known_error": "In our tests on 74 crystals, none a known magnet or with a U, 83 quadrupole couplings lay typically 10% from the measured ones, but small ones can be far off, and in four salts with nearly degenerate d orbitals Fe's Mössbauer splittings were mostly 1.6 to 3 times too large."}, "notes": ["The gradients are for atoms at rest. Vzz is the tensor's principal value of largest size. A coupling is the size of eQVzz/h, for the isotope's tabulated quadrupole moment Q (Stone, IAEA, INDC(NDS)-0833, 2021). A site's number counts its element's sites in the structure's order.", "The gradient at Ni is less sure than the known error says. In our repeats of gradients over 0.3 × 10²¹ V/m² that passed our other checks, our DFT code's and VASP's sizes differed by over a quarter at 17 of 48 sites of Ni and 12 of 44 of Ir, against 4% of all others.", "The remaining notes are on the crystal's structure and ground state.", "A non-collinear magnetic order, of which none was calculated, may be lower.", "r²SCAN+U can choose the wrong magnetic order, or give one to a crystal that really has none."], "caution": "Some of these results are doubtful; see the notes after them.", "structure": {"cell": {"a": 8.229}, "sites": [["Rb", "8c", 0.25, 0.25, 0.25], ["Na", "2a", 0, 0, 0], ["Ni", "6b", 0, 0.5, 0.5], ["F", "12d", 0.25, 0, 0.5], ["F", "12e", 0.2715, 0, 0]], "relaxed_in": "r²SCAN+U (U = 2.4 eV on Ni)", "starting_structure": "a calculated one from the Alexandria database"}, "values": {"sites": {"Rb": {"Vzz_1e21_V_per_m2": 0.86, "asymmetry": 0.87, "Vzz_axis": "along ⟨111⟩", "isotope": "87Rb", "quadrupole_coupling_size_MHz": 2.77, "highest_NQR_line_MHz": 1.55}, "Na": {"Vzz_1e21_V_per_m2": 0.34, "asymmetry": 0.0, "isotope": "23Na", "quadrupole_coupling_size_MHz": 0.858, "highest_NQR_line_MHz": 0.429}, "Ni": {"Vzz_1e21_V_per_m2": -5.73, "asymmetry": 0.0, "isotope": "61Ni", "quadrupole_coupling_size_MHz": 22.4, "highest_NQR_line_MHz": 11.2}, "F1": {"Vzz_1e21_V_per_m2": 14.4, "asymmetry": 0.0}, "F2": {"Vzz_1e21_V_per_m2": 11.5, "asymmetry": 0.0}}}, "ground_state": {"method": "r²SCAN+U", "program": "our DFT code", "energy_above_hull_meV_per_atom": 20, "magnetic_order": "antiferromagnetic"}, "notes_on_the_results": {"notes": ["At Na, Ni, F1 and F2, a coarser mesh of k-points may change the gradient by up to a quarter, or by 0.04 × 10²¹ V/m² where it is small.", "The gradients are those of the magnetic state, whose order, uneven filling of the orbitals or slight distortion can give a site a gradient or an asymmetry that the structure's symmetry forbids. Where it makes a site's atoms differ, the largest is given. Vzz runs from −5.73 to +5.05 at Ni and from +11.5 to +14.4 at F1. An NQR line leaves out the hyperfine field of that order, which would split it.", "Where the asymmetry is near 1, Vzz's sign and axis say little.", "The remaining notes are on the crystal's structure and ground state.", "In its magnetic order, a distortion strains the crystal by up to 0.8% and shifts atoms by up to 0.01 Å, which is averaged out in the structure that is given.", "The electrons with a U may settle in several states, and this is the lowest that a search found in this cell.", "The ground state's Fermi level lies about 0.2 eV below a gap of about 3.3 eV, with 2 holes between them for every 40 atoms. A functional without exact exchange, or a high symmetry, can spread out a carrier that the real crystal traps.", "The crystal comes out as a metal with its U, which suits insulators: a U favours moments, and an order of charges or orbitals that would open a gap can be missed."]}, "run_times": {"this_property": ["Our DFT code, r²SCAN+U single point with electric field gradients, 2 runs (40 atoms, spin-polarised): 94 s (5×5×5 k-mesh) and 1.9 min (200 k-points) on 16 vCPUs (Intel Xeon)."]}}